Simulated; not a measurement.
{"fragment": "Ir(cod)", "formula": "IrC8H12", "abbreviations": {"cod": "1,5-cyclooctadiene, C8H12"}, "face": "IrSi(011)", "about": "Part of a network of reactions for the thermal atomic layer deposition of IrSi on itself. The slab was cut from the crystal at rev-vdW-DF2's lattice (a = 5.556, b = 3.295, c = 6.265 Å), and is 7.4 Å thick, with its lowest 50% of atoms held and Si outermost. In rev-vdW-DF2 it had the lowest surface energy, by only 1 to 3%, of 38 endings of 9 low-index faces that aren't polar, each in its smallest cell, at chemical potentials midway between those of the film's equilibria with its two neighbouring solids. In rev-vdW-DF2's tests of this slab with Cl, CO and an adatom, a finer k-mesh than the energies' moved an energy of adsorption by up to 0.03 eV (1.6%), and more held layers by 0.07 eV (4.1%), where the percentages are of those energies' mean size.", "method": "Plane-wave PAW DFT. rev-vdW-DF2 made the structures and vibrations, from starts that learned potentials proposed, and r²SCAN+rVV10, optB88-vdW and RPBE are single points on those structures. optB88-vdW is close kin to rev-vdW-DF2, so their agreement shows little, and RPBE has no dispersion, so it binds large fragments too weakly. A star marks what is adsorbed. Each fragment is alone in its cell on a clean face, where a film that grows is crowded and rough. Energies are electronic, with no zero-point energy unless they say so. The slab is Ir48Si48, with its lowest 48 atoms held, in a cell of 1.57 nm² by 25 Å, with a dipole correction. Its k-mesh is 2×2 shifted for structures and 2×2 shifted for energies, which are extrapolated from a Gaussian smearing of 0.2 eV. Each energy had a search for lower electronic states. rev-vdW-DF2's also tested for a magnet, and the other methods have spin only where it found one. Free molecules and solids were relaxed in rev-vdW-DF2 too, in cells and meshes of their own, and each method has one cutoff for them and the slab. Atoms count as bonded within 1.22 times the sum of their covalent radii plus 0.1 Å, and hollows of different stacking aren't told apart. Wavenumbers are with the slab held still, so by the reduced mass the stretch of a bond to one of its atoms is too low, by up to about half where that atom is much the lighter.", "search": "The learned potential PET-MAD relaxed 112 starts, which were made by docking it at random sites. It then tried 96 changes to the lowest. Another learned potential relaxed 144 more starts. DFT relaxed 5 of the proposed structures.", "known_errors": ["Against 9 binding energies of H, O and small molecules on Ru, Rh and Ir, derived from measurements, the mean absolute error was 0.33 eV (29% of the mean size) in rev-vdW-DF2, 0.49 (43%) in r²SCAN+rVV10, 0.33 (29%) in optB88-vdW and 0.29 (25%) in RPBE. In rev-vdW-DF2, all of them were too strong. RPBE's error is mostly that of NH₃ and two alkanes, which it binds too weakly or not at all. In rev-vdW-DF2, 7 differences between them of over 0.2 eV (0.61 on average) were 25% off, and 100% had the right sign. So rev-vdW-DF2 missed our pass mark (0.2 eV and 25%, with differences under 50% off and 85% right in sign). Trends between faces are barely tested. No measured case had a halogen, a precursor or a large ligand, or was on Mo or a compound.", "In all 26 whole reactions that were checked against tabulated enthalpies (of metal halides, carbonyls and RuO₄), all four methods put the way from the gaseous precursor to the film too far uphill, by a mean 1.6 to 1.9 eV a molecule (47% to 57% of the mean size). Their spread doesn't show this error, and how it's shared among the steps is unknown.", "A random 75 early fragments were searched again, about three times as hard and from another seed. In rev-vdW-DF2 that found a state over 0.1 eV lower (3% of a mean formation energy) in 6 of them, by at most 0.8 eV. The larger ones among them had had about 50 to 65 starts on PET-MAD, where later ones have 112."], "first_starts_that_became_something_else_on_PET-MAD": {"Ir([CH]1[CH2][CH2][CH]2[CH][CH2][CH2][CH]12)*": 6, "IrH(cyclo[CH2CH2CHCHCH2CHCHCH])*": 5}, "formation_energy_eV": {"reaction": "Ir(solid) + 8 CH4(g) → Ir(cod)* + 10 H2(g)", "rev-vdW-DF2": 6.11, "r²SCAN+rVV10": 6.79, "optB88-vdW": 6.12, "RPBE": 8.54, "range": "2.43 eV, 35% of their mean size (0.68 eV without RPBE)", "signs": "agree"}, "in_rev-vdW-DF2": {"bonded": "Ir to 4 Ir and 2 Si", "bonds_to_the_slab_Å": {"Ir1–Si(s)": [2.33, 2.65], "Ir1–Ir(s)": [2.77, 2.85, 2.94, 3.04]}, "own_bonds_Å": {"Ir1–C2": 2.22, "Ir1–C4": 2.19, "C2–C4": 1.42, "C4–C6": 1.51, "C6–C9": 1.54, "Ir1–C12": 2.22, "C9–C12": 1.52, "Ir1–C14": 2.18, "C12–C14": 1.42, "C14–C16": 1.51, "C2–C19": 1.52, "C16–C19": 1.54}, "bader_charge_e": -0.18, "bader_charges_e": {"Ir1": -0.15, "C2": -0.11, "C4": -0.08, "C6": 0.06, "C9": 0.05, "C12": -0.09, "C14": -0.08, "C16": 0.05, "C19": 0.05}, "work_function_eV": {"clean": 4.95, "with_it": 4.24}, "d_band_centre_of_the_bonded_atoms_when_clean_eV": -2.11, "largest_move_of_a_slab_atom_Å": 0.18, "wavenumbers_cm-1": "53 58 67 100 113 127 174 180 242 249 300 336 365 451 466 496 555 675 682 774 796 824 827 851 865 877 960 961 981 990 996 1055 1077 1143 1164 1171 1199 1218 1231 1281 1285 1317 1320 1351 1352 1414 1422 1438 1441 1449 1466 2898 2903 2941 2945 2954 2956 2980 2989 3012 3016 3020 3027", "poses_and_their_eV_above_it_on_the_structures_mesh": [["Ir to 4 Ir and 2 Si", 0.0], ["Ir to 4 Ir and 2 Si", 0.05], ["Ir to 2 Ir and 2 Si", 0.19], ["Ir to 2 Ir and 2 Si", 0.2]], "structure_Å": "Ir1 0.00 0.00 1.06; C2 -0.21 1.54 2.65; H3 -0.43 2.50 2.17; C4 1.14 1.12 2.56; H5 1.82 1.81 2.03; C6 1.83 0.20 3.54; H7 2.11 0.76 4.45; H8 2.78 -0.13 3.08; C9 0.98 -1.03 3.88; H10 0.34 -0.84 4.75; H11 1.65 -1.86 4.18; C12 0.13 -1.48 2.71; H13 0.42 -2.45 2.28; C14 -1.22 -1.09 2.50; H15 -1.85 -1.81 1.97; C16 -1.98 -0.14 3.39; H17 -2.90 0.15 2.86; H18 -2.30 -0.66 4.31; C19 -1.18 1.13 3.74; H20 -0.63 1.01 4.69; H21 -1.89 1.96 3.91; Si(s) -0.04 0.12 -1.59; Ir(s) 2.01 1.23 -0.86; Ir(s) -2.33 -0.20 -0.73; Ir(s) -0.31 -2.13 -0.67; Ir(s) -0.62 2.30 -0.50; Si(s) 1.86 -1.04 0.11"}, "run_times": ["a search for a fragment's poses with the learned potential PET-MAD (117 atoms): 722 s on 16 vCPUs (AMD EPYC).", "relaxations with a learned potential, and not DFT (117 atoms): 14 s on one shared H100.", "rev-vdW-DF2 relaxation of a slab, 6 runs (96 to 117 atoms): 55 to 750 s each on 16 vCPUs (AMD EPYC, Intel Xeon).", "rev-vdW-DF2 single point on a slab, with a search for lower electronic states, 3 runs (96 to 117 atoms): 29 to 855 s each on 16 vCPUs (AMD EPYC, Intel Xeon).", "r²SCAN+rVV10 single point on a slab, with a search for lower electronic states, 2 runs (96 to 117 atoms): 116 to 166 s each on 16 vCPUs (AMD EPYC).", "optB88-vdW single point on a slab, with a search for lower electronic states, 2 runs (96 to 117 atoms): 31 to 64 s each on 16 vCPUs (AMD EPYC).", "RPBE single point on a slab, with a search for lower electronic states, 2 runs (96 to 117 atoms): 21 to 63 s each on 16 vCPUs (AMD EPYC).", "rev-vdW-DF2 force constants of an adsorbate by finite differences in the DFT code, 4 runs (117 atoms): 723 to 942 s each on 16 vCPUs (AMD EPYC, Intel Xeon)."]}